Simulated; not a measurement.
{"formula": "NaMgMnCl6", "space_group": "C2/c", "property": "refractive index and optical absorption", "method": {"name": "r²SCAN+U by independent particles, moved to HSE06's gap, without excitons, local fields, phonons or spin–orbit coupling", "program": "dft", "known_error": "We have no test on magnets, and in our tests on 54 other crystals with direct gaps over 1.2 eV, it missed the refractive index measured below the gap by 3% on average."}, "notes": ["The onsets share the error of HSE06's gap. In our tests on 44 magnetic insulators of 3d metals, HSE06 missed the measured gap, mostly an edge of absorption, by 0.7 eV on average, and was usually too wide.", "Coordinates of k are in the reciprocal axes of the conventional cell.", "The remaining notes are on the crystal's structure and ground state.", "In our tests on five chlorides and bromides, the gap in r²SCAN with a U was up to 1.5 eV too narrow.", "r²SCAN+U can choose the wrong magnetic order, or give one to a crystal that really has none."], "caution": "Some of these results are doubtful; see the notes after them.", "values": {"refractive_index_at_long_wavelengths": 1.84, "electronic_permittivity": 3.38, "refractive_index_at_589_nm": 1.89, "refractive_index_at_589_nm_by_polarisation": {"at 35° from a": 1.64, "at 37° from c": 1.96, "along b": 2.06}, "birefringence_at_long_wavelengths": 0.237, "birefringence_at_589_nm": 0.415, "abbe_number": null, "onset_of_direct_absorption_at_1_per_μm_eV": 1.88, "onset_above_band_gap_eV": 0.06, "onset_of_direct_absorption_at_10_per_μm_eV": 2.71, "direct_absorption_at_589_nm_per_μm": 0.091, "efficiency_of_an_ideal_solar_cell_0.5_μm_thick_by_direct_absorption_percent": 18.7}, "structure": {"cell": {"a": 6.505, "b": 10.646, "c": 12.288, "beta": 92.03}, "sites": [["Na", "4a", 0, 0, 0], ["Mg", "4e", 0, 0.3166, 0.25], ["Mn", "4e", 0, 0.6593, 0.25], ["Cl", "8f", 0.1317, 0.4997, 0.8625], ["Cl", "8f", 0.1697, 0.1899, 0.8575], ["Cl", "8f", 0.1809, 0.1704, 0.3686]], "relaxed_in": "r²SCAN+U (U = 1.7 eV on Mn)", "starting_structure": "a calculated one from the Alexandria database"}, "ground_state": {"method": "r²SCAN+U", "program": "dft", "energy_above_hull_meV_per_atom": 6, "magnetic_order": "ferromagnetic", "kind_of_order_is_decided_in_this_method": false}, "notes_on_the_results": {"notes": ["Every transition is moved up by 1.10 eV, which makes the least direct gap 1.87 eV, as in HSE06. The band gap in HSE06 is 1.82 eV, and without phonons nothing is absorbed between the two.", "The transition across r²SCAN+U's least direct gap, at a point near k = (0, 0.49, 0), is weak: its Kane energy 2|p|²/m is 0.01 eV, as a mean over polarisations. That is summed over the 2 transitions within about 0.03 eV of the lowest. The first transition at that point whose mean Kane energy is 1 eV or more lies 3.03 eV higher.", "The polarisations' onsets lie close together: their spread, from where one reaches 1 per μm to where all do, is 0.04 eV.", "Up to 9 eV, the mean ε₂, smoothed by 0.1 eV, has 6 peaks, of which the lowest in energy and the most prominent are 0.42 at 2.0 eV, 1.9 at 3.6 eV, 1.9 at 4.8 eV and 1.7 at 6.2 eV.", "Light of 589 nm lies above the direct gap, so the index there is the real part of a complex one, which we haven't tested and which can change fast with the wavelength. The mean index doesn't rise from 656 nm to 486, where it is 2.08 and 2.05, so it has no Abbe number.", "Sunlight (AM1.5G) offers 19.0 mA/cm² above the band gap of 1.82 eV, of which a film 500 nm thick on a mirror, with no reflection at its front, absorbs 13.4. With only the radiative loss of a perfect absorber with that gap, a film's efficiency would be 18.7%. That is as uncertain as the absorption near the edge.", "The shift exceeds the gap that it corrects, so the strength of the absorption near the edge is uncertain. Where that absorption is strong, the index is uncertain too, even at long wavelengths. In a magnet one shift for all transitions is crude, and those within an ion's own shell, which colour many such crystals, are missing.", "The remaining notes are on the crystal's structure and ground state.", "The crystal's relaxation began in space group P-31c with 18 atoms in the primitive cell, and didn't keep that symmetry.", "The magnetic order is undecided, since the lowest states are too close to rank with confidence."]}, "run_times": {"this_property": ["HSE06 single point with band energies (18 atoms, 24 k-points, bands at 5 k-points, spin-polarised): 51 s on 16 vCPUs (Intel Xeon).", "r²SCAN+U single point with independent-particle optics (18 atoms, 108 k-points, 169 bands, k·p interpolation between the k-points, spin-polarised): 83 s on 16 vCPUs (Intel Xeon).", "r²SCAN+U single point with independent-particle optics (18 atoms, 108 k-points, 1 k-point for the optics, 37 empty bands, spin-polarised): 73 s on 16 vCPUs (Intel Xeon).", "Together these used 55 vCPU-minutes."]}}